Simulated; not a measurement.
{"formula": "Nb2Ni3Pt3", "space_group": "R32", "property": "relaxed structure and formation energy", "method": {"name": "r²SCAN", "program": "our DFT code", "known_error": "On magnetic metals in our tests, it missed measured formation enthalpies by 0.08 eV per atom and volumes by 2% on average. Its competing phases and elements may have used any of our builds. Put on one zero, their energies agreed within 0.13 meV per atom in nine of ten, but about one magnetic run in fifty ended in another state."}, "notes": ["A learned potential took the relaxation's first steps, and DFT finished it. No distortion of lower symmetry was looked for, except any that an order of spins or orbitals brings, so the crystal may be unstable against one.", "The values with spin–orbit coupling rest on a further run, with no atom moved and the spins started along c. All the others leave it out. In our tests on six compounds, our DFT code and VASP differed by 0.01 eV per atom on average in the coupling's effect on the formation energy.", "The hull is built from a list of measured and predicted phases of these elements, in the same method. Most of those were relaxed by a learned potential and then loosely by DFT, which in a few left the potential's cell as it was.", "In our tests the cohesive energies of 22 transition metals missed by 0.4 eV per atom on average, and a compound carries its elements' errors in proportion.", "The states at the Fermi level are averaged over about 0.1 eV.", "The formation energy is relative to bcc Nb, ferromagnetic fcc Ni and fcc Pt.", "Our list of phases has no other structure of this formula, so none was compared."], "caution": "Some of these results are doubtful; see the notes after them.", "structure": {"cell": {"a": 7.102, "c": 7.776}, "sites": [["Nb", "6c", 0, 0, 0.2217], ["Ni", "9d", 0.2952, 0, 0], ["Pt", "9e", 0.7486, 0, 0.5]], "relaxed_in": "r²SCAN", "before_relaxation": {"source": "a calculated one from the Alexandria database", "space_group": "R32", "cell": {"a": 7.157, "c": 7.879}, "sites": [["Nb", "6c", 0, 0, 0.2249], ["Ni", "9d", 0.2927, 0, 0], ["Pt", "9e", 0.7462, 0, 0.5]]}}, "values": {"formation_energy_eV_per_atom": -0.468, "energy_above_hull_meV_per_atom": 94, "cohesive_energy_eV_per_atom": 5.95, "band_gap_eV": 0.0, "states_at_fermi_level_per_eV_per_atom": 0.62, "unenhanced_sommerfeld_coefficient_mJ_per_K2_per_mol_of_atoms": 1.47, "density_g_per_cm3": 13.89, "volume_Å3_per_atom": 14.15, "magnetic_order": "antiferromagnetic", "kind_of_order_is_decided_in_this_method": false, "net_moment_μB_per_formula_unit": 0.0, "formation_energy_with_spin_orbit_eV_per_atom": -0.458, "band_gap_with_spin_orbit_eV": 0.0, "states_at_fermi_level_with_spin_orbit_per_eV_per_atom": 0.66, "dimensions_of_bonding": 3, "is_polar": false, "nearest_neighbours_Å": {"Ni–Pt": 2.45, "Nb–Ni": 2.66}, "neighbours": {"Nb": "6 Ni (3 at 2.66 and 3 at 2.71 Å), 6 Pt (3 at 2.74 and 3 at 2.81 Å) and 1 Nb at 3.45 Å", "Ni": "6 Pt (2 at 2.45, 2 at 2.73 and 2 at 3.11 Å), 2 Ni at 2.63 Å and 4 Nb (2 at 2.66 and 2 at 2.71 Å)", "Pt": "6 Ni (2 at 2.45, 2 at 2.73 and 2 at 3.11 Å), 4 Nb (2 at 2.74 and 2 at 2.81 Å) and 4 Pt (2 at 2.78 and 2 at 3.09 Å)"}, "lowest_mixture_of_other_formulas": [{"formula": "Nb4Ni7Pt5", "space_group": "Pm", "share_of_atoms": 0.667, "formation_energy_eV_per_atom": -0.517, "structure_is_from": "our own calculations"}, {"formula": "NbNiPt2", "space_group": "Pmmn", "share_of_atoms": 0.333, "formation_energy_eV_per_atom": -0.651, "structure_is_by_analogy": true}], "energy_above_that_mixture_meV_per_atom": 94}, "notes_on_the_results": {"notes": ["The magnetic order is undecided, since the lowest states are too close to rank with confidence. DFT often gives a metal weak moments that the real one lacks, so this one's may not be real."]}, "run_times": {"relaxation_and_ground_state": ["The learned potential PET-OMat, first guess at the structure, which DFT may not use (8 atoms): 11 s on 4 vCPUs (Intel Xeon).", "Our DFT code, r²SCAN single point, 9 runs: from 17 s (8 atoms, 108 k-points, spin-polarised) to 3.0 min (16 atoms, 175 k-points, spin-polarised, light settings) on 4 vCPUs (Intel Xeon), summing to 7.1 min.", "Our DFT code, r²SCAN single point, 5 runs (spin-polarised): from 31 s (8 atoms, 10×10×10 k-mesh) to 87 s (16 atoms, 500 k-points) on 16 vCPUs (Intel Xeon), summing to 4.9 min.", "Our DFT code, r²SCAN relaxation, 2 runs (8 atoms): 28 s (10×10×10 k-mesh, 5 steps) and 36 s (500 k-points, spin-polarised, 6 steps) on 16 vCPUs (Intel Xeon).", "Our DFT code, r²SCAN single point with band energies (16 atoms, 500 k-points, bands at 294 k-points, spin-polarised): 92 s on 16 vCPUs (AMD EPYC).", "Our DFT code, r²SCAN single point with density of states (16 atoms, 90 k-points, 720-point k-mesh for the density of states, spin-polarised): 42 s on 16 vCPUs (AMD EPYC).", "Our DFT code, r²SCAN+SOC single point with density of states (16 atoms, 90 k-points, 720-point k-mesh for the density of states): 3.0 min on 16 vCPUs (AMD EPYC).", "Together these used 3.5 vCPU-hours."]}}